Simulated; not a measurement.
{"formula": "Tl2MnBr4Cl", "space_group": "P4/mmm", "property": "electric field gradients and quadrupole couplings", "method": {"name": "r²SCAN+U+rVV10 (U = 1.7 eV on Mn)", "program": "dft", "known_error": "In our tests on 74 crystals, none a known magnet or with a U, 83 quadrupole couplings lay typically 10% from the measured ones, but small ones can be far off, and in four salts with nearly degenerate d orbitals Fe's Mössbauer splittings were mostly 1.6 to 3 times too large."}, "notes": ["The gradients are for atoms at rest. Vzz is the tensor's principal value of largest size. A coupling is the size of eQVzz/h, for the isotope's tabulated quadrupole moment Q (Stone, IAEA, INDC(NDS)-0833, 2021).", "Spin–orbit coupling is left out, which can move the gradients at and beside Tl. In our tests it moved some heavy elements' by next to nothing, and Bi's in Bi₂Se₃ by over half.", "We haven't compared a gradient at Tl with measurement, so the known error doesn't cover it.", "The gradients are those of the magnetic state, whose order, uneven filling of the orbitals or slight distortion can give a site a gradient or an asymmetry that the structure's symmetry forbids. Where it makes a site's atoms differ, the largest is given. An NQR line leaves out the hyperfine field of that order, which would split it.", "The remaining notes are on the crystal's structure and ground state.", "r²SCAN+U+rVV10 can choose the wrong magnetic order, or give one to a crystal that really has none."], "caution": "Some of these results are doubtful; see the notes after them.", "values": {"sites": {"Tl": {"Vzz_1e21_V_per_m2": -4.33, "asymmetry": 0.55}, "Mn": {"Vzz_1e21_V_per_m2": null}, "Br": {"Vzz_1e21_V_per_m2": 25.4, "asymmetry": 0.14, "isotope": "79Br", "quadrupole_coupling_size_MHz": 190, "highest_NQR_line_MHz": 95.1}, "Cl": {"Vzz_1e21_V_per_m2": 15.6, "asymmetry": 0.0, "Vzz_axis": "along c (towards a neighbouring Mn)", "isotope": "35Cl", "quadrupole_coupling_size_MHz": 30.9, "highest_NQR_line_MHz": 15.4}}}, "structure": {"cell": {"a": 7.182, "c": 4.828}, "sites": [["Tl", "2e", 0, 0.5, 0.5], ["Mn", "1a", 0, 0, 0], ["Br", "4j", 0.25, 0.25, 0], ["Cl", "1b", 0, 0, 0.5]], "relaxed_in": "r²SCAN+U+rVV10 (U = 1.7 eV on Mn)", "starting_structure": "a calculated one, made by putting other elements into a structure from the Materials Project or the Crystallography Open Database and relaxing it with the learned potential PET-OMat"}, "ground_state": {"method": "r²SCAN+U+rVV10", "program": "dft", "energy_above_hull_meV_per_atom": 77, "magnetic_order": "ferromagnetic"}, "notes_on_the_results": {"notes": ["In 10²¹ V/m², Vzz comes out as +0.15 (asymmetry 0.00) at Mn. That isn't given as a value, since it changes much with the k-points.", "By Löwdin's projections, Cl's p orbital along the axis of Vzz holds 1.71 electrons, and the two across it 1.91 each on average. These counts move charge from anions to cations, so they compare only between sites with like neighbours, and to about 0.03 electron. In our tests an imbalance of under 0.2 electron followed the gradient poorly.", "At Tl and Br, a coarser mesh of k-points may change the gradient by up to a quarter, or by 0.04 × 10²¹ V/m² where it is small.", "The remaining notes are on the crystal's structure and ground state.", "The Mn ions lie on a symmetry axis and, by a rough count from the net moment, may have their d level partly filled, and no run started from a Jahn–Teller distortion that alternates from ion to ion. So r²SCAN+U+rVV10 could have missed a gap that needs such a distortion, or an order of the orbitals or charges.", "The electrons with a U may settle in several states, and this is the lowest that a search found in this cell.", "The crystal comes out as a metal with its U, which suits insulators: a U favours moments, and an order of charges or orbitals that would open a gap can be missed."]}, "run_times": {"this_property": ["r²SCAN+U+rVV10 single point with electric field gradients, 2 runs (8 atoms, spin-polarised): 39 s (784 k-points) and 86 s (1,536 k-points) on 16 vCPUs (Intel Xeon).", "r²SCAN+U+rVV10 single point (8 atoms, 384 k-points, spin-polarised): 34 s on 16 vCPUs (Intel Xeon).", "Together these used 42 vCPU-minutes."]}}